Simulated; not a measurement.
{"formula": "C22H22N6O4", "space_group": "P-1", "property": "electric field gradients and quadrupole couplings", "method": {"name": "r²SCAN+rVV10", "program": "dft", "known_error": "In our tests on 74 crystals, 83 quadrupole couplings of various elements lay typically 10% from the measured ones, and within 25% four times in five, though small ones can be far off."}, "notes": ["The gradients are for atoms at rest. Vzz is the tensor's principal value of largest size. A coupling is the size of eQVzz/h, for the isotope's tabulated quadrupole moment Q (Stone, IAEA, INDC(NDS)-0833, 2021). A site's number counts its element's sites in the structure's order.", "Our tests had no ²H, and no ¹⁴N in a molecule. Where water or a CH₃, NH₃ or NH₄ group turns, a measured coupling is an average, and can be far smaller.", "The remaining notes are on the crystal's structure and ground state.", "In a crystal of molecules, the gap in r²SCAN+rVV10 was typically 35 to 45% narrower than by G₀W₀ in our tests."], "caution": "Some of these results are doubtful; see the notes after them.", "values": {"sites": {"C1": {"Vzz_1e21_V_per_m2": 2.98, "asymmetry": 0.1}, "C2": {"Vzz_1e21_V_per_m2": 0.84, "asymmetry": 0.55}, "C3": {"Vzz_1e21_V_per_m2": 2.68, "asymmetry": 0.15}, "C4": {"Vzz_1e21_V_per_m2": 1.44, "asymmetry": 0.98}, "C5": {"Vzz_1e21_V_per_m2": 3.08, "asymmetry": 0.68}, "C6": {"Vzz_1e21_V_per_m2": 3.69, "asymmetry": 0.29}, "C7": {"Vzz_1e21_V_per_m2": 3.32, "asymmetry": 0.7}, "C8": {"Vzz_1e21_V_per_m2": 3.97, "asymmetry": 0.8}, "C9": {"Vzz_1e21_V_per_m2": -1.86, "asymmetry": 0.37}, "C10": {"Vzz_1e21_V_per_m2": 3.32, "asymmetry": 0.49}, "C11": {"Vzz_1e21_V_per_m2": -2.61, "asymmetry": 0.38}, "H1": {"Vzz_1e21_V_per_m2": 2.81, "asymmetry": 0.05, "isotope": "2H", "quadrupole_coupling_size_MHz": 0.194, "highest_NQR_line_MHz": 0.148}, "H2": {"Vzz_1e21_V_per_m2": 2.78, "asymmetry": 0.05, "isotope": "2H", "quadrupole_coupling_size_MHz": 0.192, "highest_NQR_line_MHz": 0.147}, "H3": {"Vzz_1e21_V_per_m2": 2.68, "asymmetry": 0.05, "isotope": "2H", "quadrupole_coupling_size_MHz": 0.185, "highest_NQR_line_MHz": 0.141}, "H4": {"Vzz_1e21_V_per_m2": 2.86, "asymmetry": 0.06, "isotope": "2H", "quadrupole_coupling_size_MHz": 0.198, "highest_NQR_line_MHz": 0.151}, "H5": {"Vzz_1e21_V_per_m2": 2.71, "asymmetry": 0.06, "isotope": "2H", "quadrupole_coupling_size_MHz": 0.188, "highest_NQR_line_MHz": 0.144}, "H6": {"Vzz_1e21_V_per_m2": 2.78, "asymmetry": 0.05, "isotope": "2H", "quadrupole_coupling_size_MHz": 0.192, "highest_NQR_line_MHz": 0.147}, "H7": {"Vzz_1e21_V_per_m2": 2.71, "asymmetry": 0.1, "isotope": "2H", "quadrupole_coupling_size_MHz": 0.187, "highest_NQR_line_MHz": 0.145}, "H8": {"Vzz_1e21_V_per_m2": 2.93, "asymmetry": 0.09, "isotope": "2H", "quadrupole_coupling_size_MHz": 0.203, "highest_NQR_line_MHz": 0.156}, "H9": {"Vzz_1e21_V_per_m2": 2.87, "asymmetry": 0.1, "isotope": "2H", "quadrupole_coupling_size_MHz": 0.198, "highest_NQR_line_MHz": 0.154}, "H10": {"Vzz_1e21_V_per_m2": 2.69, "asymmetry": 0.08, "isotope": "2H", "quadrupole_coupling_size_MHz": 0.186, "highest_NQR_line_MHz": 0.143}, "H11": {"Vzz_1e21_V_per_m2": 1.55, "asymmetry": 0.21, "isotope": "2H", "quadrupole_coupling_size_MHz": 0.107, "highest_NQR_line_MHz": 0.086}, "O1": {"Vzz_1e21_V_per_m2": -14.1, "asymmetry": 0.16, "isotope": "17O", "quadrupole_coupling_size_MHz": 8.75, "highest_NQR_line_MHz": 2.61}, "O2": {"Vzz_1e21_V_per_m2": 11.8, "asymmetry": 0.06, "isotope": "17O", "quadrupole_coupling_size_MHz": 7.3, "highest_NQR_line_MHz": 2.19}, "N1": {"Vzz_1e21_V_per_m2": -7.82, "asymmetry": 0.13, "Vzz_axis": "at 54° to its shortest bond (to C)", "isotope": "14N", "quadrupole_coupling_size_MHz": 3.86, "highest_NQR_line_MHz": 3.02}, "N2": {"Vzz_1e21_V_per_m2": -7.96, "asymmetry": 0.2, "Vzz_axis": "at 59° to its shortest bond (to C)", "isotope": "14N", "quadrupole_coupling_size_MHz": 3.94, "highest_NQR_line_MHz": 3.15}, "N3": {"Vzz_1e21_V_per_m2": -5.9, "asymmetry": 0.21, "Vzz_axis": "at 89° to its shortest bond (to C)", "isotope": "14N", "quadrupole_coupling_size_MHz": 2.92, "highest_NQR_line_MHz": 2.34}}}, "structure": {"cell": {"a": 4.73, "b": 9.088, "c": 11.92, "alpha": 69.67, "beta": 89.08, "gamma": 84.44}, "sites": [["C", "2i", 0.0165, 0.3882, 0.2172], ["C", "2i", 0.021, 0.0842, 0.961], ["C", "2i", 0.0806, 0.1243, 0.356], ["C", "2i", 0.0916, 0.547, 0.4557], ["C", "2i", 0.1146, 0.9155, 0.7111], ["C", "2i", 0.1451, 0.2799, 0.3214], ["C", "2i", 0.1736, 0.6622, 0.846], ["C", "2i", 0.2502, 0.1579, 0.0031], ["C", "2i", 0.2957, 0.7422, 0.3368], ["C", "2i", 0.3483, 0.325, 0.3969], ["C", "2i", 0.4168, 0.611, 0.3166], ["H", "2i", 0.0559, 0.5114, 0.1853], ["H", "2i", 0.0729, 0.0921, 0.8695], ["H", "2i", 0.1747, 0.8375, 0.0481], ["H", "2i", 0.1774, 0.035, 0.4356], ["H", "2i", 0.1721, 0.0357, 0.6844], ["H", "2i", 0.2788, 0.5806, 0.927], ["H", "2i", 0.3411, 0.2465, 0.4894], ["H", "2i", 0.3386, 0.8628, 0.2914], ["H", "2i", 0.4247, 0.4037, 0.7457], ["H", "2i", 0.4347, 0.6862, 0.6341], ["H", "2i", 0.5288, 0.1272, 0.1295], ["O", "2i", 0.3092, 0.2919, 0.9481], ["O", "2i", 0.38, 0.067, 0.1039], ["N", "2i", 0.0955, 0.7023, 0.4233], ["N", "2i", 0.2408, 0.8108, 0.8101], ["N", "2i", 0.2881, 0.4864, 0.3929]], "relaxed_in": "r²SCAN+rVV10", "starting_structure": "a measured one from the Crystallography Open Database"}, "ground_state": {"method": "r²SCAN+rVV10", "program": "dft", "energy_above_hull_meV_per_atom": 195, "magnetic_order": "none"}, "notes_on_the_results": {"notes": ["By Löwdin's projections, N1's p orbital along the axis of Vzz holds 1.58 electrons, and the two across it 1.18 each on average; N2's p orbital along the axis of Vzz holds 1.54 electrons, and the two across it 1.18 each on average; N3's p orbital along the axis of Vzz holds 1.49 electrons, and the two across it 1.19 each on average. These counts move charge from anions to cations, so they compare only between sites with like neighbours, and to about 0.03 electron. In our tests such counts followed large changes of a gradient, but not always those of about 10%.", "Where the asymmetry is near 1, Vzz's sign and axis say little.", "The remaining notes are on the crystal's structure and ground state.", "Its volume ends 7% smaller than in the measured structure from which it began. The calculation leaves out thermal and zero-point expansion."]}, "run_times": {"this_property": ["r²SCAN+rVV10 single point with electric field gradients (54 atoms, 84 k-points): 35 s on 16 vCPUs (Intel Xeon).", "r²SCAN+rVV10 single point (54 atoms, 84 k-points): 49 s on 16 vCPUs (Intel Xeon).", "Together these used 22 vCPU-minutes."]}}